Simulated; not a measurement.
{"material": "amorphous Fe₃₉B₂₅Co₂₁Y₁₅", "nominal_atomic_percent": {"B": 25.0, "Co": 21.0, "Fe": 39.0, "Y": 15.0}, "how_its_cells_were_made": "The learned potential PET-OMat-S 1.0 cooled 4 melts of about 100 atoms (starting temperature 3100 to 3300 K) at 85 to 90 K/ps, with its pressure corrected to DFT's, to 45% of their starting temperature, and then to 300 K in a few ps. VASP, in r²SCAN at one k-point, with collinear spin from a ferromagnetic start, then relaxed each glass's atoms and volume at 0 K. So fast a quench leaves more disorder than a real glass has, and the composition may really crystallise or unmix.", "cell": "Number 2 of 3. One cell's values scatter about the glass's.", "atoms_in_the_cell": {"B": 26, "Co": 21, "Fe": 40, "Y": 15}, "structure": {"method": "A learned potential's quench, relaxed in r²SCAN by VASP.", "cubic_cell_side_angstrom": 10.905, "positions_angstrom": {"B": [[10.3, 0.75, 1.33], [2.06, 8.55, 1.78], [3.1, 2.99, 3.12], [6.11, 3.85, 1.62], [2.04, 9.84, 5.9], [0.71, 2.04, 5.91], [10.71, 1.07, 2.96], [2.31, 8.97, 0.12], [8.81, 3.57, 2.95], [8.9, 9.88, 6.38], [3.37, 10.33, 10.61], [9.12, 1.51, 0.22], [9.61, 8.49, 0.61], [1.64, 8.12, 9.63], [9.89, 4.57, 5.42], [0.91, 0.27, 6.49], [8.32, 0.22, 7.55], [5.91, 1.17, 9.85], [2.11, 10.55, 7.6], [8.07, 1.25, 4.52], [0.04, 8.2, 3.97], [5.27, 10.58, 6.77], [8.8, 6.75, 8.73], [3.15, 7.77, 2.87], [0.06, 3.29, 8.84], [3.54, 3.56, 0.03]], "Co": [[8.72, 5.2, 1.74], [9.65, 8.0, 7.22], [9.8, 0.93, 6.27], [1.35, 8.63, 7.68], [9.49, 6.48, 10.65], [6.39, 0.76, 7.96], [3.69, 9.4, 7.06], [0.28, 5.32, 1.06], [7.05, 0.88, 0.72], [8.91, 4.44, 8.59], [7.84, 3.1, 1.12], [10.38, 3.34, 6.92], [8.13, 8.52, 10.0], [6.52, 6.03, 5.5], [5.37, 2.71, 0.21], [6.88, 3.96, 3.36], [10.45, 8.31, 9.38], [1.17, 7.02, 2.78], [10.45, 6.56, 5.02], [6.68, 5.4, 7.67], [1.85, 3.65, 9.8]], "Fe": [[5.56, 7.75, 10.63], [9.83, 7.16, 2.3], [5.74, 9.95, 10.01], [4.12, 0.2, 8.61], [3.04, 1.61, 10.31], [8.61, 1.44, 2.57], [7.19, 10.56, 3.4], [9.83, 3.83, 10.6], [8.63, 10.12, 1.48], [7.75, 7.56, 1.13], [4.19, 4.0, 1.86], [8.43, 5.36, 4.21], [2.31, 5.01, 3.11], [7.99, 0.03, 9.65], [10.87, 9.3, 5.7], [0.58, 7.83, 0.5], [4.83, 0.41, 0.73], [0.86, 0.36, 4.5], [1.96, 3.59, 7.42], [8.77, 5.88, 6.69], [1.3, 2.61, 3.75], [10.28, 10.31, 8.06], [1.09, 4.35, 5.34], [3.62, 8.7, 9.33], [9.49, 1.76, 8.75], [10.28, 10.36, 10.62], [1.8, 3.46, 1.28], [10.82, 9.54, 2.38], [0.41, 1.75, 10.49], [7.13, 10.89, 5.8], [4.07, 8.97, 1.28], [9.46, 10.66, 4.16], [6.32, 9.43, 1.49], [10.69, 4.81, 3.34], [9.89, 2.57, 4.46], [1.57, 10.4, 9.61], [1.08, 1.49, 8.1], [7.51, 2.6, 9.69], [10.46, 2.82, 1.8], [1.89, 9.3, 3.75]], "Y": [[5.53, 1.74, 3.19], [2.11, 0.5, 1.82], [2.98, 6.23, 0.4], [6.79, 8.49, 7.61], [2.21, 7.14, 5.37], [7.57, 3.03, 6.35], [6.88, 5.33, 10.38], [4.8, 9.16, 4.55], [4.35, 4.38, 5.06], [0.48, 5.88, 8.44], [3.26, 1.29, 5.81], [4.72, 3.18, 8.5], [8.21, 8.17, 4.43], [5.6, 6.42, 2.67], [4.08, 6.43, 7.93]]}}, "density": {"method": "The volume that VASP's r²SCAN gave after the learned potential's quench.", "known_error": "Against 31 measured amorphous metals it was 3% high on average, and its root-mean-square error in a change was 9%.", "g_per_cm3": 6.51}}